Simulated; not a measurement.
{"formula": "Na2CeGeTe4", "space_group": "P2/m", "property": "spin–orbit splittings at the band edges", "method": {"name": "r²SCAN with spin–orbit coupling", "program": "dft", "known_error": "In our tests on 11 semiconductors with no atom heavier than tellurium, r²SCAN's split-off energies were typically 5% under the measured ones (in Carrier and Wei, arXiv:cond-mat/0403409), while its gaps are usually too narrow, and its spin splittings have had only one test against measurement (Sakano et al., arXiv:1205.3005)."}, "notes": ["The bands, and so the gap, were made self-consistent with spin–orbit coupling, with no atom moved.", "The crystal has an inversion, which with time reversal keeps every level twofold, so no band's spins are split.", "Coordinates of k are in the reciprocal axes of the conventional cell.", "The remaining notes are on the crystal's structure and ground state.", "r²SCAN leaves the 4f electron of trivalent Ce at the Fermi level, which can make an insulator a metal. A partly filled 4f shell has several states in r²SCAN, and a calculation can end in one that is up to 0.1 eV per atom above the lowest."], "caution": "The crystal's structure or ground state is in some doubt; see the notes after the results.", "structure": {"cell": {"a": 7.656, "b": 4.414, "c": 7.688, "beta": 108.82}, "sites": [["Na", "1a", 0, 0, 0], ["Na", "1e", 0.5, 0.5, 0], ["Ce", "1f", 0, 0.5, 0.5], ["Ge", "1g", 0.5, 0, 0.5], ["Te", "2m", 0.2514, 0, 0.7322], ["Te", "2n", 0.2615, 0.5, 0.2745]], "relaxed_in": "r²SCAN+rVV10", "starting_structure": "a calculated one from the Alexandria database"}, "values": {"r²SCAN_gap_without_the_coupling_eV": 0.36, "r²SCAN_gap_with_the_coupling_eV": 0.26, "valence_top_at": "near k = (0.32, 0.17, 0.16)", "conduction_bottom_at": "zone-boundary point k = (0.5, 0.5, −0.5)", "valence_spin_splitting_meV": 0, "valence_spin_splitting_coefficient_α_eV_Å": 0, "conduction_spin_splitting_meV": 0, "conduction_spin_splitting_coefficient_α_eV_Å": 0}, "ground_state": {"method": "r²SCAN+rVV10", "program": "dft", "energy_above_hull_meV_per_atom": 83, "magnetic_order": "none"}, "notes_on_the_results": {"notes": ["Without the coupling, neither edge is a threefold level that lies clear of the other bands, so no split-off energy is given.", "The remaining notes are on the crystal's structure and ground state.", "In r²SCAN+rVV10, a gap as narrow as this crystal's is often half the real one, or less.", "Its Ce comes out tetravalent, with no moment, which is doubtful in a compound without N, O, F or Cl: in our tests Ce was trivalent in all 30 such compounds that had a gap and a measured structure, though most of their formulas ask for that. So the real crystal, if it exists, may have moments on Ce, and then a narrower gap or none, whatever the method's usual error."]}, "run_times": {"this_property": ["r²SCAN single point, 2 runs (8 atoms): 9 s (36 k-points) and 63 s (144 k-points) on 4 vCPUs (Intel Xeon).", "r²SCAN single point with band energies (8 atoms, 96 k-points, bands at 134 k-points): 14 s on 16 vCPUs (Intel Xeon).", "r²SCAN single point with band energies (8 atoms, 96 k-points, bands at 27 k-points): 22 s on 4 vCPUs (Intel Xeon).", "r²SCAN+SOC single point with band energies (8 atoms, 54 k-points, with a search for the band edges over many further k-points): 13 s on 16 vCPUs (Intel Xeon).", "Together these used 13 vCPU-minutes."]}}